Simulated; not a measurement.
{"formula": "TaSbO5", "space_group": "C2/c", "property": "dielectric response", "method": {"name": "r²SCAN perturbation theory, at 0 K", "program": "dft", "known_error": "In our tests against measurements, in r²SCAN, electronic permittivities under 5, in transition metals' compounds, were typically 10% off (4 crystals), and static ones from 20 to 40 were 16% off (20, mostly measured at room temperature)."}, "notes": ["The indices and the reflectance, at normal incidence, hold well below the gap and above the vibrations, and the polarisability is by Clausius and Mossotti's relation. A single permittivity is a mean over directions, and the single index and the reflectance follow from the mean electronic permittivity. The principal indices are listed lowest first, and the birefringence is their spread.", "Tensors have x along a and y in the plane of a and b, and a Born tensor is that of the atom at its site's listed position, with a row for each direction of the field. An element's sites are numbered in the structure's order.", "The listed frequencies are harmonic, at Γ and transverse, with each degenerate set given once. Stability away from Γ wasn't calculated.", "The values leave out spin–orbit coupling.", "The remaining notes are on the crystal's structure and ground state.", "In a wide-gap oxide of Ti, V, Nb, Ta, Mo or W, the gap in r²SCAN is typically 0 to 15% below the measured edge of absorption, by our tests."], "caution": "Some of these results are doubtful; see the notes after them.", "values": {"static_permittivity": 21.7, "electronic_permittivity": 4.49, "ionic_permittivity": 17.2, "refractive_index": 2.12, "principal_refractive_indices": [2.043, 2.092, 2.22], "birefringence": 0.177, "reflectance_below_the_gap": 0.129, "electronic_polarisability_Å3_per_formula_unit": 10.9, "static_permittivity_tensor": [[21.0, 0, -6.7], [0, 14.7, 0], [-6.7, 0, 29.3]], "electronic_permittivity_tensor": [[4.79, 0, 0.29], [0, 4.37, 0], [0.29, 0, 4.31]], "born_charges_e": [{"site": "Ta", "mean": 6.51, "tensor": [[7.26, 0, 0.34], [0, 5.73, 0], [0.51, 0, 6.54]]}, {"site": "Sb", "mean": 5.88, "tensor": [[6.36, -0.39, 0.83], [-0.09, 6.08, 0.54], [0.69, 0.01, 5.21]]}, {"site": "O1", "mean": -2.38, "tensor": [[-1.72, 0, 0.38], [0, -3.0, 0], [0.42, 0, -2.43]]}, {"site": "O2", "mean": -2.45, "tensor": [[-1.55, -0.45, 0.65], [-0.23, -3.09, 0.65], [0.64, 0.9, -2.71]]}, {"site": "O3", "mean": -2.55, "tensor": [[-4.4, -0.15, -1.43], [0.1, -1.32, 0.06], [-1.45, -0.11, -1.95]]}], "infrared_active_frequencies_cm-1": [112, 167, 185, 219, 241, 256, 262, 284, 294, 305, 323, 347, 348, 373, 450, 512, 645, 720, 748, 825, 920], "permittivity_that_each_adds": [6.17, 0.22, 0.01, 1.38, 0.98, 1.13, 1.16, 2.56, 0.15, 0.01, 0.59, 0.17, 0.14, 0.11, 0.0, 0.82, 0.41, 0.17, 0.97, 0.03, 0.02], "other_optical_frequencies_cm-1": [102, 130, 134, 157, 190, 230, 298, 339, 367, 388, 405, 439, 527, 668, 694, 708, 907, 932], "highest_polar_longitudinal_frequency_cm-1": 985}, "structure": {"cell": {"a": 8.423, "b": 6.19, "c": 7.207, "beta": 115}, "sites": [["Ta", "4e", 0, 0.4673, 0.25], ["Sb", "4a", 0, 0, 0], ["O", "4e", 0, 0.1252, 0.25], ["O", "8f", 0.0129, 0.313, 0.9568], ["O", "8f", 0.2483, 0.4683, 0.3666]], "relaxed_in": "r²SCAN", "starting_structure": "a calculated one from the Alexandria database"}, "ground_state": {"method": "r²SCAN", "program": "dft", "energy_above_hull_meV_per_atom": 13, "magnetic_order": "none"}, "notes_on_the_results": {"notes": ["The k-mesh may be coarse for the vibrations. It wasn't refined further, since a small error in their forces would change the static permittivity by under 4%.", "Of the 17.2 that the ions add to the mean permittivity, 6.17 comes from the vibration at 112 cm⁻¹ (kinetic energy 49% Ta, 28% Sb and 24% O), 2.56 from that at 284 cm⁻¹ (85% O and 11% Ta) and 1.38 from that at 219 cm⁻¹ (71% O and 26% Sb). The polar vibrations' mean frequency, weighted by what each adds and taken over inverse squares, is 165 cm⁻¹.", "The lowest optical vibration's kinetic energy is 98% O, and the highest one's 100% O.", "The structure's symmetry forbids piezoelectricity.", "The remaining notes are on the crystal's structure and ground state.", "The crystal lies 13 meV per atom above another structure of this formula, one from our own calculations in space group Cc."]}, "run_times": {"this_property": ["r²SCAN DFPT Γ-point phonons, permittivity and Born charges with their ground state (14 atoms, 60 k-points, further k-points of its own for the field's response): 25 s on 16 vCPUs (AMD EPYC)."]}}